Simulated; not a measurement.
{"formula": "Li2ScInO4", "space_group": "P2/m", "property": "relaxed structure and formation energy", "method": {"name": "r²SCAN", "program": "dft", "known_error": "On oxides and halides in our tests, it missed measured formation enthalpies by 0.07 eV per atom and volumes by 1% on average. Its competing phases and elements may have used any of our builds. Put on one zero, their energies agreed within 0.13 meV per atom in nine of ten, but about one magnetic run in fifty ended in another state."}, "notes": ["A learned potential took the relaxation's first steps, and DFT finished it. No distortion of lower symmetry was looked for, except any that an order of spins or orbitals brings, so the crystal may be unstable against one.", "The hull is built from a list of measured and predicted phases of these elements, in the same method. Most of those were relaxed by a learned potential and then loosely by DFT, which in a few left the potential's cell as it was.", "In our tests the cohesive energies of 22 transition metals missed by 0.4 eV per atom on average, and a compound carries its elements' errors in proportion.", "A label such as Li1 counts that element's sites, in the structure's order.", "The formation energy is relative to bcc Li, hcp Sc (ferromagnetic in r²SCAN, unlike the real metal; the moments lower that metal by about 40 meV per Sc atom), tetragonal In and O₂ molecules.", "Our list of phases has no other structure of this formula, so none was compared.", "The gap in r²SCAN is typically 20 to 30% too narrow, by our tests."], "values": {"formation_energy_eV_per_atom": -2.545, "energy_above_hull_meV_per_atom": 54, "cohesive_energy_eV_per_atom": 5.16, "band_gap_eV": 4.08, "gap_is_direct": false, "least_direct_gap_eV": 4.09, "density_g_per_cm3": 4.69, "volume_Å3_per_atom": 10.52, "magnetic_order": "none", "dimensions_of_bonding": 3, "is_polar": false, "nearest_neighbours_Å": {"Sc–O": 2.12, "In–O": 2.17, "Li–O": 2.2}, "neighbours": {"Li1": "6 O (2 at 2.20 and 4 at 2.21 Å) [LiO₆ octahedron]", "Li2": "6 O (2 at 2.25 and 4 at 2.26 Å) [LiO₆ octahedron]", "Sc": "6 O (4 at 2.12 and 2 at 2.13 Å) [ScO₆ octahedron, angles 85 to 95°]", "In": "6 O (4 at 2.17 and 2 at 2.19 Å) [InO₆ octahedron, angles 86 to 94°]", "O1": "2 Sc at 2.12 Å, 1 In at 2.19 Å and 3 Li (1 at 2.20 and 2 at 2.26 Å)", "O2": "1 Sc at 2.13 Å, 2 In at 2.17 Å and 3 Li (2 at 2.21 and 1 at 2.25 Å)"}, "shortest_distances_of_other_pairs_Å": {"Li–Sc": 3.06, "Li–In": 3.06, "Li–Li": 3.13, "Sc–In": 3.13, "Sc–Sc": 3.14, "In–In": 3.14}, "lowest_mixture_of_other_formulas": [{"formula": "LiInO2", "space_group": "I4_1/amd", "share_of_atoms": 0.5, "formation_energy_eV_per_atom": -1.95, "structure_is_from": "the Materials Project"}, {"formula": "LiScO2", "space_group": "I4_1/amd", "share_of_atoms": 0.5, "formation_energy_eV_per_atom": -3.247, "structure_is_from": "the Materials Project"}], "energy_above_that_mixture_meV_per_atom": 54}, "structure": {"cell": {"a": 5.277, "b": 3.136, "c": 5.416, "beta": 110.11}, "sites": [["Li", "1a", 0, 0, 0], ["Li", "1f", 0, 0.5, 0.5], ["Sc", "1e", 0.5, 0.5, 0], ["In", "1g", 0.5, 0, 0.5], ["O", "2m", 0.2666, 0, 0.7655], ["O", "2n", 0.262, 0.5, 0.2486]], "relaxed_in": "r²SCAN", "before_relaxation": {"source": "a calculated one from the Alexandria database", "space_group": "P2/m", "cell": {"a": 5.351, "b": 3.165, "c": 5.476, "beta": 110.14}, "sites": [["Li", "1a", 0, 0, 0], ["Li", "1f", 0, 0.5, 0.5], ["Sc", "1e", 0.5, 0.5, 0], ["In", "1g", 0.5, 0, 0.5], ["O", "2m", 0.267, 0, 0.7665], ["O", "2n", 0.2615, 0.5, 0.2471]]}}, "notes_on_the_results": {"notes": ["Through its 6 O, Li1 shares edges with 6 Li, 4 Sc and 2 In, and corners with 6 In. Through its 6 O, Li2 shares edges with 6 Li, 2 Sc and 4 In, and corners with 6 Sc. Through its 6 O, Sc shares edges with 6 Li, 2 Sc and 4 In, and corners with 6 Li. Through its 6 O, In shares edges with 6 Li, 4 Sc and 2 In, and corners with 6 Li.", "No moments survive from a start with parallel spins.", "The band gap is indirect, from the zone-boundary point k = (0, 0, 0.5) to Γ. The least direct gap lies at Γ. Here k is in the reciprocal axes of the conventional cell."]}, "run_times": {"relaxation_and_ground_state": ["The learned potential PET-MAD, first guess at the structure, which DFT may not use (8 atoms): 11 s on 4 vCPUs (Intel Xeon).", "r²SCAN single point, 2 runs (8 atoms): 9 s (120 k-points, spin-polarised) and 11 s (432 k-points) on 4 vCPUs (Intel Xeon).", "r²SCAN relaxation (8 atoms, 120 k-points, 5 steps): 12 s on 4 vCPUs (Intel Xeon).", "r²SCAN single point with band energies, 2 runs (8 atoms, 120 k-points): 8 s (bands at 37 k-points) and 9 s (bands at 210 k-points) on 4 vCPUs (Intel Xeon).", "Together these used 4.0 vCPU-minutes."]}}